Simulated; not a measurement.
{"formula": "BaSr2CaSb2O", "space_group": "I4mm", "property": "lattice thermal conductivity", "of": {"temperature_K": 300}, "method": {"name": "the phonons' Boltzmann equation with three-phonon, four-phonon and isotope scattering, and wave-like tunnelling between branches, on forces from r²SCAN+rVV10", "program": "The DFT code, phono3py 4.13 and FourPhonon 1.3, with our own scripts for the force constants", "known_error": "In our test of r²SCAN near 300 K on 44 crystals that are bonded in three dimensions, it lay typically 13% above single crystals' measured values and 50% above polycrystals', and one in ten was off by a factor of 2."}, "notes": ["The crystal is taken as perfectly ordered, and any mixing of its elements on one kind of site, as in a solid solution, would usually lower the conductivity, and greatly if their masses differ widely.", "The conductivity is a mean over directions, for the perfect lattice as it is at 0 K, whether or not that survives to this temperature.", "The force constants were fitted to the forces in 148 randomly displaced supercells, with Born charges found by perturbation theory with r²SCAN.", "The strongest bonds set the cubic forces' share, which says little of a loosely held atom.", "The carriers' medians are weighted by the heat that each mode carries, and that of the free path needn't be the product of the other two. These medians follow whichever modes still carry the heat, so more scattering can raise them.", "The carriers' speed along a direction is only its part that way, and the figures that name no direction are of the mean.", "Branches are counted from the lowest at each wavevector.", "The phonons' mesh has 1,350 wavevectors, and a listed mode's share of the heat is that of all its equivalent wavevectors together. The modes nearest Γ also stand for the longer waves that the mesh misses, so their shares, and those of the lowest frequencies, depend on the mesh.", "Tunnelling between branches is in the conductivity, and is left out of the shares of the heat and of the medians.", "An element's sites are numbered in the order in which the structure lists them.", "Wavevectors q are in the reciprocal axes of the conventional cell.", "The values leave out spin–orbit coupling.", "The remaining notes are on the crystal's structure and ground state.", "The gap in r²SCAN+rVV10 is typically 20 to 30% too narrow, by our tests.", "With spin–orbit coupling a gap in r²SCAN+rVV10 is usually too narrow, so it needn't be nearer the real one than the gap without."], "structure": {"cell": {"a": 4.958, "c": 17.539}, "sites": [["Ba", "2a", 0, 0, 0], ["Sr", "4b", 0, 0.5, 0.182], ["Ca", "2a", 0, 0, 0.336], ["Sb", "2a", 0, 0, 0.5421], ["Sb", "2a", 0, 0, 0.8123], ["O", "2a", 0, 0, 0.2039]], "relaxed_in": "r²SCAN+rVV10", "starting_structure": "a calculated one from the Open Quantum Materials Database"}, "values": {"conductivity_W_per_m_K": 2.2, "conductivity_by_axis_W_per_m_K": {"a": 2.8, "b": 2.8, "c": 1.1}, "isotopically_pure_conductivity_W_per_m_K": 2.2, "conductivity_in_100_nm_grains_W_per_m_K": 1.6, "conductivity_by_axis_within_one_100_nm_grain_W_per_m_K": {"a": 2.1, "b": 2.1, "c": 0.64}, "frequency_below_which_heat_is_carried_in_100_nm_grains_cm-1": {"50%": 53, "90%": 150}, "percent_of_heat_by_the_lowest_three_branches_in_100_nm_grains": 63, "lattice_thermal_diffusivity_mm2_per_s": 1.7, "isochoric_heat_capacity_MJ_per_m3_K": 1.28, "heat_carriers": {"median_free_path_nm": 24, "median_speed_km_per_s": 2.1, "median_lifetime_ps": 11, "percent_of_heat_capacity_that_carries_half_the_heat": 1.3}, "heat_carriers_along_the_best_direction": {"median_speed_km_per_s": 1.7, "median_lifetime_ps": 8.9, "percent_of_heat_capacity_that_carries_half_the_heat": 1.0}, "heat_carriers_along_the_worst_direction": {"median_speed_km_per_s": 1.7, "median_lifetime_ps": 26, "percent_of_heat_capacity_that_carries_half_the_heat": 0.13}, "frequency_below_which_heat_is_carried_cm-1": {"50%": 42, "90%": 130}, "percent_of_heat_by_frequency_cm-1": {"0 to 25": 28, "25 to 50": 32, "50 to 75": 18, "75 to 100": 6, "100 to 125": 6, "125 to 150": 4, "150 to 175": 2, "175 to 200": 0, "200 to 225": 1, "over 225": 5}, "percent_of_heat_by_branch": {"1": 25, "2": 24, "3": 24, "4": 3, "5": 3, "6": 3, "7 to 21": 19}, "modes_that_carry_the_most_heat": [{"branch": 1, "at": "q = (1/15, 0, 0)", "equivalent_wavevectors": 4, "frequency_cm-1": 10, "speed_km_per_s": 2.2, "lifetime_ps": 230, "percent_of_heat": 4.7}, {"branch": 3, "at": "q = (1/15, 0, 0)", "equivalent_wavevectors": 4, "frequency_cm-1": 19, "speed_km_per_s": 4.2, "lifetime_ps": 54, "percent_of_heat": 3.8}, {"branch": 3, "at": "q = (1/15, 0, 1/3)", "equivalent_wavevectors": 8, "frequency_cm-1": 28, "speed_km_per_s": 3.5, "lifetime_ps": 26, "percent_of_heat": 3.0}, {"branch": 1, "at": "q = (1/15, 1/15, 0)", "equivalent_wavevectors": 4, "frequency_cm-1": 14, "speed_km_per_s": 2.2, "lifetime_ps": 110, "percent_of_heat": 2.0}, {"branch": 3, "at": "q = (2/15, 1/15, 1/3)", "equivalent_wavevectors": 16, "frequency_cm-1": 46, "speed_km_per_s": 3.5, "lifetime_ps": 12, "percent_of_heat": 2.0}, {"branch": 1, "at": "q = (1/15, 0, 1/3)", "equivalent_wavevectors": 8, "frequency_cm-1": 17, "speed_km_per_s": 2.1, "lifetime_ps": 45, "percent_of_heat": 1.9}, {"branch": 2, "at": "q = (1/15, 0, 1/3)", "equivalent_wavevectors": 8, "frequency_cm-1": 18, "speed_km_per_s": 2.3, "lifetime_ps": 36, "percent_of_heat": 1.8}, {"branch": 3, "at": "q = (1/15, 1/15, 1/3)", "equivalent_wavevectors": 8, "frequency_cm-1": 33, "speed_km_per_s": 3.6, "lifetime_ps": 17, "percent_of_heat": 1.8}], "heat_capacity_weighted_anharmonic_linewidth_percent_of_frequency": 2.0, "cubic_forces_at_classical_thermal_displacements_percent_of_harmonic": 17, "four_phonon_percent_of_heat_carrying_phonons_scattering": 10, "tunnelling_percent_of_conductivity": 5}, "ground_state": {"method": "r²SCAN+rVV10", "program": "dft", "energy_above_hull_meV_per_atom": 80, "magnetic_order": "none"}, "notes_on_the_results": {"notes": ["The conductivity would be 12% higher without four-phonon scattering, and 2% lower in the relaxation-time approximation.", "Our own correction for the longest sound waves, which phono3py's mesh samples poorly, gives 11% of the conductivity.", "The grains' walls are taken to scatter every phonon. The conductivity in grains includes 0.11 W/(m K) of tunnelling, which was calculated again with the walls' scattering added to the modes' widths. The values by axis within one grain include tunnelling.", "Tunnelling isn't calculated again for the mean values without four-phonon scattering and with one isotope of each element, but is held at 0.11 W/(m K).", "By the fitted force constants, the lowest optical mode at Γ is 57 cm⁻¹, moving the atoms mostly perpendicular to c, with 44% of its kinetic energy on Sb (32% on Sb2 and 12% on Sb1), 43% on Ba and 12% on Sr; and the lowest mode of the waves that double the cell, at the zone-boundary point q = (0, 0, 1), is 28 cm⁻¹, moving the atoms mostly perpendicular to c, with 44% of its kinetic energy on Sb (24% on Sb2 and 20% on Sb1), 30% on Sr and 22% on Ba. Under 40 cm⁻¹ the fit can be off by tens of cm⁻¹, and can hide a weak instability. A mode can be low because its atoms are heavy, so these shares needn't show which atom is held most loosely.", "A separate calculation of its harmonic spectrum, by frozen waves, found no imaginary mode at its own wavevectors."]}, "run_times": {"this_property": ["Drawing of randomly displaced supercells: 1 s on 4 vCPUs (Intel Xeon).", "r²SCAN+rVV10 single point, 120 runs: from 5 s (28 atoms, 2×2×2 k-mesh) to 27 s (35 atoms, 8 k-points) on 16 vCPUs, summing to 23 min.", "r²SCAN+rVV10 single point, 32 runs (21 atoms, 12 k-points): 17 to 35 s each on 4 vCPUs, summing to 12 min.", "r²SCAN DFPT permittivity and Born charges with their ground state (7 atoms, 100 k-points, 600-point k-mesh for the density and further k-points of its own for the field's response): 55 s on 16 vCPUs (AMD EPYC).", "phono3py and FourPhonon, phonon Boltzmann transport with three-phonon scattering and randomly sampled four-phonon processes, after a fit of force constants to given forces (7 atoms, 1,350 three-phonon q-points): 2.6 min on 16 vCPUs (Intel Xeon).", "Together these used 7.8 vCPU-hours."]}}